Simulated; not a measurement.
{"material": "Ca₂N on 3C-SiC(110)", "family": "contacts to silicon carbide", "design": {"semiconductor": "3C-SiC", "face": "(110)", "contact": "Ca2N"}, "name": "Ca₂N on 3C-SiC(110)", "semiconductor": "3C-SiC", "semiconductor_face": "(110)", "contact": "Ca2N", "contact_structure": "relaxed from COD 2200084", "contact_space_group": "R-3m", "spin": "none, so any magnetic order is left out", "terminating_element": null, "segregated_element": null, "method": "Periodic cells of alternating semiconductor and contact, each with two interfaces and its own orientation of the contact, which takes the strain. The learned potential PET-MAD chose each cell's endings and arrangement. Our DFT code then relaxed all but the semiconductor's middle in r²SCAN (PAW, 480 eV). A barrier joins r²SCAN's Fermi level to the bulk's HSE06 band edges through the electrostatic potential in that middle, with spin–orbit coupling in the valence edge. It and the interface energy are means of the cell's two interfaces. The interface energy is against the bulk semiconductor and the strained contact, whose strain energy is the learned potential's, at the chemical potentials given, which are in the middle of any range that is left free, and against the pure element for any added atoms. That with no reservoir has each cell at the potentials that favour it least, of those that the two crystals allow. A relaxation has settled once its forces are under 0.12 eV/Å and the next step promises under 0.03 eV, or once they are under 0.35 eV/Å and two steps have gained under 0.03 eV.", "check_against_measurements": {"summary": "This method failed its comparison with measurements on such contacts. Against 8 published barriers of cleanly laid or reacted contacts on bare 6H-SiC, it was 0.39 eV off (root mean square), and 0.18 eV too high on average. Seven more, on oxygen-covered 3C-SiC, were 0.71 eV too low. Over all 15, the difference between two contacts was 0.51 eV off, which is worse than the 0.41 eV of predicting none, and had the right sign in only 12 of 23 pairs that differ by 0.2 eV or more. Most compounds, and interface energies, are unchecked. The calculated gaps are 0.11 to 0.14 eV under the measured ones in Hara's thesis (Kyoto University). So these values are this method's, and aren't known to be a real contact's.", "properties": {}}, "notes": ["with one cell, the barrier is that of the arrangement found, and another search could give a different one", "every interface is clean and at 0 K; the search lets the outer 3 to 4 Å of each crystal mix, which for a reactive metal can take up most or all of the contact, as that may be only 11 Å thick", "the search is short and can miss the lowest arrangement, and the barriers have no image lowering or band bending", "the k-mesh is shifted to leave out the zone's centre, so states at a band's very edge aren't sampled; a negative barrier means that the Fermi level lies in the band, and its size is rough", "VASP supplied the band edges' small steps from the k-mesh to the true extrema, and the spin–orbit shift"], "electron_barrier_eV": 0.56, "hole_barrier_eV": 1.66, "hse06_band_gap_eV": 2.22, "interface_energy_J_per_m2": 1.7, "interface_energy_with_no_reservoir_J_per_m2": 2.05, "values_are": "means over the cells", "cells_without_a_result": 0, "barrier_standard_error_eV": 0.27, "barrier_standard_error_is": "from the 0.27 eV by which such a contact's cells usually scatter", "chemical_potentials_against_the_elements_eV": {"Si": -0.36, "C": -0.36, "Ca": -0.67, "N": -1.35}, "cells": [{"contact_face": "(0001)", "contact_strains_percent": [-1.0, -3.0], "area_angstrom2": 53.6, "formula": "C50Ca25N14Si51", "electron_barrier_eV": 0.56, "hole_barrier_eV": 1.66, "interface_energy_J_per_m2": 1.7, "k_mesh": [6, 4, 1], "largest_force_eV_per_angstrom": 0.314, "relaxation_settled": true, "thickest_mixed_layer_angstrom": 0.1, "contact_atoms": 39, "contact_atoms_over_3.6_angstrom_from_the_semiconductors": 25, "structure_from_the_learned_potential": {"lattice_angstrom": [[-6.157, 0.0, 0.0], [-3.079, -8.707, 0.0], [2.753, 1.994, 36.403]], "species": ["Ca", "Ca", "Ca", "N", "N", "N", "Ca", "Ca", "Si", "Si", "C", "N", "C", "Si", "C", "Si", "C", "Si", "Si", "Si", "C", "C", "Si", "C", "Si", "Si", "C", "C", "Si", "C", "Si", "C", "Si", "C", "Si", "C", "Si", "C", "Si", "C", "Si", "C", "Si", "C", "Si", "C", "Si", "C", "Si", "C", "Si", "C", "Si", "C", "Si", "C", "Si", "C", "Si", "C", "Si", "C", "Si", "C", "Si", "C", "Si", "C", "Si", "C", "Si", "C", "Si", "C", "Si", "C", "Si", "C", "Si", "C", "Si", "C", "Si", "C", "Si", "C", "Si", "C", "Si", "C", "Si", "C", "Si", "C", "C", "Si", "C", "C", "C", "Si", "Si", "Si", "Si", "Si", "Si", "C", "Si", "C", "C", "C", "Ca", "Ca", "Ca", "Ca", "Ca", "N", "N", "N", "N", "N", "Ca", "Ca", "Ca", "Ca", "Ca", "Ca", "Ca", "Ca", "Ca", "Ca", "N", "N", "N", "N", "N", "Ca", "Ca", "Ca", "Ca", "Ca"], "cartesian_positions_angstrom": [[-4.815, -8.181, -12.619], [-4.473, -2.075, -12.186], [-8.373, -6.668, -12.122], [-6.077, -0.507, -11.751], [-2.932, -0.826, -11.481], [-2.127, -4.529, -11.319], [-1.303, -2.321, -11.317], [-5.975, -5.155, -10.591], [-3.03, -8.528, -10.154], [-6.13, -8.587, -10.064], [-4.588, -7.452, -10.059], [-4.458, -3.267, -10.022], [-7.632, -7.52, -9.975], [-2.949, -4.157, -9.882], [-6.188, -1.136, -8.631], [-4.621, -2.214, -8.604], [-3.104, -1.057, -8.497], [-4.598, -6.484, -8.471], [-7.658, -6.499, -8.46], [-1.627, -2.204, -8.436], [-3.037, -5.386, -8.443], [-6.145, -5.486, -8.327], [-6.162, -0.035, -6.994], [-4.616, -3.239, -6.962], [-6.147, -4.354, -6.943], [-6.167, -8.701, -6.956], [-4.598, -7.639, -6.941], [-7.721, -7.64, -6.919], [-3.078, -4.334, -6.91], [-1.534, -3.256, -6.883], [-7.698, -6.536, -5.4], [-6.155, -1.089, -5.403], [-4.619, -6.54, -5.404], [-3.077, -1.079, -5.389], [-4.615, -2.17, -5.413], [-6.156, -5.44, -5.364], [-1.538, -2.163, -5.382], [-3.084, -5.441, -5.379], [-6.157, -4.354, -3.848], [-7.696, -7.619, -3.848], [-3.079, -4.354, -3.848], [-4.618, -7.619, -3.848], [-3.079, 0.0, -3.848], [-4.618, -3.265, -3.848], [0.0, 0.0, -3.848], [-1.539, -3.265, -3.848], [-4.618, -2.177, -2.309], [-6.157, -5.442, -2.309], [-1.539, -2.177, -2.309], [-3.079, -5.442, -2.309], [-4.618, -6.531, -2.309], [-3.079, -1.088, -2.309], [-7.696, -6.531, -2.309], [-6.157, -1.088, -2.309], [-3.079, 0.0, -0.77], [-4.618, -3.265, -0.77], [0.0, 0.0, -0.77], [-1.539, -3.265, -0.77], [-3.079, -4.354, -0.77], [-4.618, -7.619, -0.77], [-6.157, -4.354, -0.77], [-7.696, -7.619, -0.77], [-4.618, -6.531, 0.77], [-3.079, -1.088, 0.77], [-7.696, -6.531, 0.77], [-6.157, -1.088, 0.77], [-1.539, -2.177, 0.77], [-3.079, -5.442, 0.77], [-4.618, -2.177, 0.77], [-6.157, -5.442, 0.77], [-3.079, -4.354, 2.309], [-4.618, -7.619, 2.309], [-6.157, -4.354, 2.309], [-7.696, -7.619, 2.309], [0.0, 0.0, 2.309], [-1.539, -3.265, 2.309], [-3.079, 0.0, 2.309], [-4.618, -3.265, 2.309], [-1.539, -2.177, 3.848], [-3.079, -5.442, 3.848], [-4.618, -2.177, 3.848], [-6.157, -5.442, 3.848], [-7.696, -6.531, 3.848], [-6.157, -1.088, 3.848], [-4.618, -6.531, 3.848], [-3.079, -1.088, 3.848], [-0.002, 0.005, 5.383], [-1.541, -3.263, 5.412], [-3.075, 0.01, 5.367], [-4.618, -3.263, 5.388], [-6.156, -4.356, 5.394], [-7.697, -7.613, 5.4], [-3.08, -4.349, 5.368], [-4.616, -7.609, 5.407], [-6.159, -1.102, 6.915], [-4.628, -2.171, 6.94], [-6.156, -5.453, 6.939], [-3.078, -1.105, 6.924], [-3.079, -5.459, 6.941], [-7.694, -6.526, 6.967], [-4.622, -6.537, 6.986], [-1.527, -2.182, 6.986], [-3.076, -4.119, 8.209], [-6.171, -8.505, 8.22], [-3.071, -8.664, 8.396], [-4.615, -3.258, 8.423], [-6.129, -4.305, 8.447], [-7.711, -7.624, 8.475], [-4.615, -7.661, 8.519], [-1.53, -3.256, 8.556], [-4.742, -6.344, 10.816], [-1.6, -1.175, 10.84], [-4.74, -2.801, 10.871], [-7.753, -4.579, 10.945], [-7.797, -8.036, 10.986], [-3.679, -4.582, 12.15], [-3.664, -1.11, 12.202], [-3.696, -8.061, 12.236], [-6.767, -2.831, 12.261], [-6.765, -6.326, 12.286], [-5.7, -4.587, 13.408], [-2.663, -2.841, 13.412], [-5.71, -8.082, 13.422], [-5.732, -1.094, 13.425], [-2.682, -6.306, 13.424], [-3.729, -1.162, 17.496], [-3.733, -8.12, 17.47], [-6.794, -6.36, 17.469], [-3.72, -4.621, 17.487], [-6.81, -2.885, 17.51], [-2.707, -2.886, 18.808], [-5.781, -1.158, 18.789], [-5.775, -8.111, 18.747], [-2.696, -6.369, 18.725], [-5.771, -4.627, 18.77], [-7.828, -8.095, 19.962], [-4.733, -6.37, 20.004], [-7.815, -4.635, 20.023], [-4.752, -2.912, 20.037], [-1.671, -1.128, 20.021]]}, "structure_relaxed_in_r2scan": {"lattice_angstrom": [[-6.157, 0.0, 0.0], [-3.079, -8.707, 0.0], [2.635, 2.048, 36.242]], "species": ["Ca", "Ca", "Ca", "N", "N", "N", "Ca", "Ca", "Si", "Si", "C", "N", "C", "Si", "C", "Si", "C", "Si", "Si", "Si", "C", "C", "Si", "C", "Si", "Si", "C", "C", "Si", "C", "Si", "C", "Si", "C", "Si", "C", "Si", "C", "Si", "C", "Si", "C", "Si", "C", "Si", "C", "Si", "C", "Si", "C", "Si", "C", "Si", "C", "Si", "C", "Si", "C", "Si", "C", "Si", "C", "Si", "C", "Si", "C", "Si", "C", "Si", "C", "Si", "C", "Si", "C", "Si", "C", "Si", "C", "Si", "C", "Si", "C", "Si", "C", "Si", "C", "Si", "C", "Si", "C", "Si", "C", "Si", "C", "C", "Si", "C", "C", "C", "Si", "Si", "Si", "Si", "Si", "Si", "C", "Si", "C", "C", "C", "Ca", "Ca", "Ca", "Ca", "Ca", "N", "N", "N", "N", "N", "Ca", "Ca", "Ca", "Ca", "Ca", "Ca", "Ca", "Ca", "Ca", "Ca", "N", "N", "N", "N", "N", "Ca", "Ca", "Ca", "Ca", "Ca"], "cartesian_positions_angstrom": [[-4.828, -8.338, -12.743], [-4.48, -2.082, -12.248], [-8.53, -6.625, -12.1], [-6.088, -0.535, -11.756], [-2.925, -0.887, -11.47], [-2.122, -4.51, -11.233], [-1.271, -2.336, -11.174], [-6.047, -5.339, -10.657], [-3.024, -8.538, -10.168], [-6.126, -8.593, -10.1], [-4.579, -7.463, -10.08], [-4.496, -3.3, -10.022], [-7.629, -7.521, -10.003], [-3.158, -4.366, -9.942], [-6.143, -1.128, -8.644], [-4.604, -2.248, -8.59], [-3.089, -1.082, -8.536], [-4.614, -6.514, -8.471], [-7.67, -6.514, -8.467], [-1.543, -2.01, -8.219], [-3.063, -5.419, -8.432], [-6.153, -5.486, -8.347], [-6.148, -0.01, -6.955], [-4.614, -3.242, -6.965], [-6.136, -4.363, -6.94], [-6.167, -8.698, -6.935], [-4.603, -7.644, -6.945], [-7.71, -7.634, -6.93], [-3.091, -4.34, -6.914], [-1.532, -3.269, -6.897], [-7.694, -6.531, -5.388], [-6.156, -1.093, -5.406], [-4.617, -6.536, -5.392], [-3.08, -1.084, -5.394], [-4.617, -2.179, -5.404], [-6.152, -5.438, -5.376], [-1.539, -2.162, -5.353], [-3.079, -5.439, -5.391], [-6.157, -4.354, -3.848], [-7.696, -7.619, -3.848], [-3.079, -4.354, -3.848], [-4.618, -7.619, -3.848], [-3.079, 0.0, -3.848], [-4.618, -3.265, -3.848], [0.0, 0.0, -3.848], [-1.539, -3.265, -3.848], [-4.618, -2.177, -2.309], [-6.157, -5.442, -2.309], [-1.539, -2.177, -2.309], [-3.079, -5.442, -2.309], [-4.618, -6.531, -2.309], [-3.079, -1.088, -2.309], [-7.696, -6.531, -2.309], [-6.157, -1.088, -2.309], [-3.079, 0.0, -0.77], [-4.618, -3.265, -0.77], [0.0, 0.0, -0.77], [-1.539, -3.265, -0.77], [-3.079, -4.354, -0.77], [-4.618, -7.619, -0.77], [-6.157, -4.354, -0.77], [-7.696, -7.619, -0.77], [-4.618, -6.531, 0.77], [-3.079, -1.088, 0.77], [-7.696, -6.531, 0.77], [-6.157, -1.088, 0.77], [-1.539, -2.177, 0.77], [-3.079, -5.442, 0.77], [-4.618, -2.177, 0.77], [-6.157, -5.442, 0.77], [-3.079, -4.354, 2.309], [-4.618, -7.619, 2.309], [-6.157, -4.354, 2.309], [-7.696, -7.619, 2.309], [0.0, 0.0, 2.309], [-1.539, -3.265, 2.309], [-3.079, 0.0, 2.309], [-4.618, -3.265, 2.309], [-1.539, -2.177, 3.848], [-3.079, -5.442, 3.848], [-4.618, -2.177, 3.848], [-6.157, -5.442, 3.848], [-7.696, -6.531, 3.848], [-6.157, -1.088, 3.848], [-4.618, -6.531, 3.848], [-3.079, -1.088, 3.848], [-0.002, 0.003, 5.382], [-1.54, -3.266, 5.406], [-3.076, 0.014, 5.366], [-4.62, -3.26, 5.385], [-6.155, -4.359, 5.4], [-7.699, -7.608, 5.399], [-3.084, -4.348, 5.369], [-4.614, -7.607, 5.405], [-6.16, -1.109, 6.917], [-4.623, -2.177, 6.943], [-6.155, -5.44, 6.947], [-3.077, -1.098, 6.911], [-3.082, -5.45, 6.946], [-7.69, -6.516, 6.967], [-4.63, -6.532, 6.986], [-1.532, -2.196, 6.986], [-3.072, -4.078, 8.193], [-6.177, -8.488, 8.189], [-3.078, -8.608, 8.338], [-4.608, -3.234, 8.452], [-6.126, -4.298, 8.486], [-7.714, -7.604, 8.499], [-4.626, -7.662, 8.535], [-1.528, -3.245, 8.568], [-4.782, -6.354, 10.831], [-1.605, -1.173, 10.836], [-4.745, -2.876, 10.902], [-7.748, -4.588, 10.942], [-7.806, -8.046, 10.983], [-3.684, -4.615, 12.162], [-3.663, -1.124, 12.146], [-3.698, -8.094, 12.226], [-6.774, -2.853, 12.278], [-6.772, -6.349, 12.288], [-5.721, -4.614, 13.427], [-2.668, -2.857, 13.396], [-5.717, -8.108, 13.406], [-5.733, -1.117, 13.41], [-2.69, -6.335, 13.416], [-3.711, -1.155, 17.416], [-3.712, -8.114, 17.397], [-6.779, -6.368, 17.405], [-3.719, -4.624, 17.415], [-6.788, -2.89, 17.428], [-2.688, -2.886, 18.71], [-5.758, -1.156, 18.7], [-5.754, -8.112, 18.679], [-2.681, -6.373, 18.651], [-5.757, -4.626, 18.712], [-7.812, -8.11, 19.912], [-4.722, -6.382, 19.945], [-7.817, -4.637, 19.924], [-4.723, -2.891, 19.966], [-1.649, -1.135, 19.932]]}}], "notes_on_the_results": {"notes": ["the search could add or remove atoms at the chemical potentials given, as if from a reservoir, and the interface energy includes what that gained; had the two crystals been their only source, with pure elements left over, the same cells would give 2.05 J/m², or less if those elements reacted in turn"]}, "run_times": ["structure search with the learned potential PET-MAD (140 atoms): 942 s on 16 vCPUs (AMD EPYC).", "r²SCAN relaxation in our DFT code (140 atoms): 279 s on 16 vCPUs (Intel Xeon).", "r²SCAN single point in our DFT code (140 atoms): 456 s on 16 vCPUs (Intel Xeon)."]}